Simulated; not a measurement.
{"formula": "NbRhSb", "space_group": "F-43m", "property": "pair of antisites", "of": {"defect": "two of Nb, Rh and Sb on each other's sites", "charge": 0}, "method": {"name": "r²SCAN supercell, relaxed in a fixed cell", "program": "dft", "known_error": "It wasn't checked against measurement; in our tests larger cells changed it by up to 0.52 eV, and may change it by more where the two atoms aren't neighbours or leave their sites."}, "notes": ["The values leave out spin–orbit coupling.", "The remaining notes are on the crystal's structure and ground state.", "r²SCAN can give a metal moments that are too large, or that the real one lacks, and can choose the wrong order."], "caution": "The crystal's structure or ground state is in some doubt; see the notes after the results.", "values": {"energy_to_exchange_two_nearby_atoms_eV": null}, "structure": {"cell": {"a": 6.191}, "sites": [["Nb", "4a", 0, 0, 0], ["Rh", "4c", 0.25, 0.25, 0.25], ["Sb", "4b", 0.5, 0.5, 0.5]], "relaxed_in": "r²SCAN", "starting_structure": "a calculated one from the Materials Project"}, "ground_state": {"method": "r²SCAN", "program": "dft", "energy_above_hull_meV_per_atom": 160, "magnetic_order": "ferromagnetic"}, "notes_on_the_results": {"notes": ["Its energy isn't settled. It changes the moments of atoms over 5.1 Å away by up to 0.6 μB, so the supercell has left the crystal's magnetic state. A pair that lies 2.76 eV above the cheapest fails a check. It changes the moments of atoms over 5.1 Å away by up to 0.7 μB, so the supercell has left the crystal's magnetic state. In a supercell of 48 atoms that repeats every 10.7 Å, the calculation gave −0.68 eV for the exchange of Nb–Rh (2.68 Å). The swap is set against the supercell relaxed without it, which lies 0.05 eV under the undistorted crystal. The cell's net moment changed by −11.23 μB. A lone swap's energy in this crystal may be very different, so nothing here counts as a value. A learned potential (PET-OMat) gave DFT its first guess. Rh–Sb (2.68 Å) doesn't count, since on relaxing one of the two atoms goes back to its own site.", "The remaining notes are on the crystal's structure and ground state.", "Learned potentials relaxed some other structures of this formula and put them higher, and DFT didn't calculate them, so one may still be lower."]}, "run_times": {"this_property": ["The learned potential PET-OMat, relaxations of a supercell with an antisite pair, 2 runs (48 atoms): 21 s (3 defect positions) and 30 s (1 defect position) on 16 vCPUs (AMD EPYC).", "r²SCAN relaxation in a fixed cell, 9 runs (48 atoms, 3×3×3 k-mesh, spin-polarised): from 1.9 min (9 steps) to 14 min (20 steps) on 16 vCPUs (Intel Xeon), summing to 55 min.", "r²SCAN single point, 14 runs (48 atoms, spin-polarised): from 63 s (3×3×3 k-mesh) to 11 min (6×6×6 k-mesh) on 16 vCPUs, summing to 47 min.", "r²SCAN single point, 2 runs (3 atoms, spin-polarised): 7 s (432 k-points) and 18 s (3,456 k-points) on 4 vCPUs (Intel Xeon).", "Together these used 27 vCPU-hours.", "Its runs, timed or not, include those on the perfect crystal."]}}